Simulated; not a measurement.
{"formula": "TiNb2AuN", "space_group": "P4/mmm", "property": "electric field gradients and quadrupole couplings", "method": {"name": "r²SCAN", "program": "dft", "known_error": "These runs use the DFT code's usual PAW data, as the ground state did."}, "notes": ["The gradients are for atoms at rest. Vzz is the tensor's principal value of largest size. A coupling is the size of eQVzz/h, for the isotope's tabulated quadrupole moment Q (Stone, IAEA, INDC(NDS)-0833, 2021).", "Spin–orbit coupling is left out, which can move the gradients at and beside Au. In our tests it moved some heavy elements' by next to nothing, and Bi's in Bi₂Se₃ by over half.", "The gradients are those of the magnetic state, whose order, uneven filling of the orbitals or slight distortion can give a site a gradient or an asymmetry that the structure's symmetry forbids. Where it makes a site's atoms differ, the largest is given. An NQR line leaves out the hyperfine field of that order, which would split it."], "caution": "Some of these results are doubtful; see the notes after them.", "values": {"sites": {"Ti": {"Vzz_1e21_V_per_m2": -5.98, "asymmetry": 0.0, "isotope": "49Ti", "quadrupole_coupling_size_MHz": 35.7, "highest_NQR_line_MHz": 7.65}, "Nb": {"Vzz_1e21_V_per_m2": -13.1, "asymmetry": 0.59, "isotope": "93Nb", "quadrupole_coupling_size_MHz": 102, "highest_NQR_line_MHz": 16.4}, "Au": {"Vzz_1e21_V_per_m2": -6.42, "asymmetry": 0.0, "Vzz_axis": "along c", "isotope": "197Au", "quadrupole_coupling_size_MHz": 84.9, "highest_NQR_line_MHz": 42.5}, "N": {"Vzz_1e21_V_per_m2": 0.69, "asymmetry": 0.0, "isotope": "14N", "quadrupole_coupling_size_MHz": 0.343, "highest_NQR_line_MHz": 0.257}}}, "structure": {"cell": {"a": 4.232, "c": 4.148}, "sites": [["Ti", "1a", 0, 0, 0], ["Nb", "2e", 0, 0.5, 0.5], ["Au", "1c", 0.5, 0.5, 0], ["N", "1b", 0, 0, 0.5]], "relaxed_in": "r²SCAN", "starting_structure": "a calculated one from the Alexandria database"}, "ground_state": {"method": "r²SCAN", "program": "dft", "energy_above_hull_meV_per_atom": 105, "magnetic_order": "antiferromagnetic"}, "notes_on_the_results": {"notes": ["By Löwdin's projections in the DFT code, Au's d orbitals hold 9.50 electrons, and dxy + dx²−y² − (dxz + dyz)/2 − dz² is 0.00, with z along the axis of Vzz. These counts move charge from anions to cations, so they compare only between sites with like neighbours, and to about 0.03 electron. A positive imbalance makes Vzz more positive, but uneven p orbitals, which aren't counted, often outweigh it.", "The gradient at Au is less sure than the known error says. Those of linear gold(I) were 11 to 38% too small, and those of square-planar gold(III) up to 1.9 mm/s off, most of all where the measured one is near zero.", "At Ti, Nb and N, a coarser mesh of k-points may change the gradient by up to a quarter, or by 0.04 × 10²¹ V/m² where it is small.", "The remaining notes are on the crystal's structure and ground state.", "Only some starts reach its moments, and DFT often gives such a metal moments that the real one lacks, so this one's may not be real."]}, "run_times": {"this_property": ["r²SCAN single point with electric field gradients (10 atoms, 2,548 k-points, spin-polarised): 42 s on 16 vCPUs (Intel Xeon).", "r²SCAN single point with electric field gradients on a coarser k-mesh as a check (10 atoms, 1,296 k-points, spin-polarised): 2.7 min on 4 vCPUs (Intel Xeon).", "r²SCAN single point (10 atoms, 576 k-points, spin-polarised): 2.5 min on 4 vCPUs (Intel Xeon).", "Together these used 32 vCPU-minutes."]}}